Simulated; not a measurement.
{"formula": "NH6AsO4", "space_group": "I-42d", "property": "Pockels effect", "method": {"name": "r²SCAN perturbation theory for χ⁽²⁾, the Raman tensors, the Born charges and the vibrations at Γ, in a clamped cell at 0 K and at low optical frequency", "program": "The DFT code, with our own scripts for combining those by Veithen, Gonze and Ghosez's formula", "known_error": "In our tests of χ⁽²⁾, from which the electrons' part follows, on 17 crystals with gaps over 1.5 eV in r²SCAN, a main entry was typically 15% from the one measured with infrared light and at worst 3 times it, in NaNO₂, and small entries were far rougher."}, "notes": ["The electrons' response keeps r²SCAN's own gap, which is about 5.1 eV on its k-mesh, though a mesh can miss the band edges. The electrons' part of r doesn't rest on the vibrations, and is given for its own best directions.", "The groups that contain hydrogen are held in one orientation here. In a real crystal such groups often turn or are disordered, which can average their share of the effect away.", "The remaining notes are on the crystal's structure and ground state.", "The gap in r²SCAN is typically 20 to 30% too narrow, by our tests."], "caution": "The crystal's structure or ground state is in some doubt; see the notes after the results.", "values": {"largest_r_pm_per_V": null, "largest_n3r_pm_per_V": null, "largest_n3r_over_the_permittivity_along_the_field_pm_per_V": null, "largest_electrons_part_pm_per_V": 0.54, "refractive_indices_for_light_polarised": {"across c": 1.599, "along c": 1.511}}, "measured": ["Measured: refractive index 1.5766 (tetragonal, at 589 nm, in the basal plane).", "Measured: refractive index 1.522 (tetragonal, at 589 nm, along c, 298 K).", "Measured: refractive index 1.5777 (at 589 nm, in the basal plane).", "Measured: refractive index 1.518 (at 656.3 nm, along c).", "Measured: refractive index 1.58 (single crystal, at 550 nm, in the basal plane).", "Measured: refractive index 1.5217 (tetragonal, at 589 nm, along c)."], "structure": {"cell": {"a": 7.583, "c": 7.798}, "sites": [["N", "4a", 0, 0, 0], ["H", "8d", 0.3451, 0.25, 0.125], ["H", "16e", 0.0194, 0.6104, 0.3245], ["As", "4b", 0, 0, 0.5], ["O", "16e", 0.0916, 0.6604, 0.8718]], "relaxed_in": "r²SCAN", "starting_structure": "a calculated one from the Materials Project"}, "ground_state": {"method": "r²SCAN", "program": "dft", "energy_above_hull_meV_per_atom": 34, "magnetic_order": "none"}, "notes_on_the_results": {"notes": ["No r is given. A vibration at Γ is imaginary, at 714i cm⁻¹, so in r²SCAN the crystal would distort, unless zero-point motion or heat holds it. The ions' response is given only at a minimum. That vibration's kinetic energy is 75% H, 13% O and 11% As. Moving the atoms along the vibration at 714i cm⁻¹ would lower the space group to Cc or C2, or further, depending on how its components are combined.", "The remaining notes are on the crystal's structure and ground state.", "Learned potentials relaxed some other structures of this formula and put them higher, and DFT didn't calculate them, so one may still be lower."]}, "run_times": {"this_property": ["r²SCAN DFPT Raman tensors and χ⁽²⁾ with their ground state (24 atoms, 3×3×3 k-mesh, further k-points of its own for the field's response): 22 s on 16 vCPUs (AMD EPYC).", "r²SCAN DFPT Γ-point phonons, permittivity and Born charges with their ground state (24 atoms, 45 k-points, further k-points of its own for the field's response): 32 s on 16 vCPUs (AMD EPYC).", "Together these used 14 vCPU-minutes."]}}